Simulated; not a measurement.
{"formula": "Ba3MnTi2O8", "space_group": "P-3m1", "property": "magnetic ground state among collinear orders", "method": {"name": "r²SCAN+U (U = 1.7 eV on Mn and 1.4 eV on Ti)", "program": "dft", "known_error": "On oxides and halides with a U in our tests, it told rightly whether a magnet has a net moment or is an antiferromagnet in 158 of 184, missed measured ordered moments by 0.3 μB on average, and gave an order to 10 of 11 that really have none. Its competing phases and elements may have used one too. Put on one zero, their energies agreed within 0.13 meV per atom in nine of ten, but about one magnetic run in fifty ended in another state."}, "notes": ["The moments are spins alone, and a site's is that within a sphere whose radius is about 0.4 of its atom's shortest bond.", "In our tests on oxides of divalent Mn or Ni, the gap in r²SCAN with a U was mostly too narrow, by up to 1.8 eV."], "caution": "Some of these results are doubtful; see the notes after them.", "values": {"magnetic_order": "ferromagnetic", "kind_of_order_is_decided_in_this_method": false, "net_moment_μB_per_formula_unit": 5.0, "magnetisation_T": 0.26, "site_moments_μB": {"Mn": 4.25, "Ti": 0.04}, "list_of_orders": [{"order": "spins opposed in none of the Mn–Mn pairs at 5.85 Å and all at 7.49 Å", "energy_meV_per_magnetic_atom": 0.0}, {"order": "parallel spins", "energy_meV_per_magnetic_atom": 0}, {"order": "spins opposed in 2/3 of the Mn–Mn pairs at 5.85 Å and all at 7.49 Å", "energy_meV_per_magnetic_atom": 0.5}, {"order": "spins opposed in 2/3 of the Mn–Mn pairs at 5.85 Å and none at 7.49 Å", "energy_meV_per_magnetic_atom": 0.5}]}, "structure": {"cell": {"a": 5.853, "c": 7.489}, "sites": [["Ba", "1a", 0, 0, 0], ["Ba", "2d", "1/3", "2/3", 0.3501], ["Mn", "1b", 0, 0, 0.5], ["Ti", "2d", "1/3", "2/3", 0.784], ["O", "2d", "1/3", "2/3", 0.0214], ["O", "6i", 0.1683, 0.8317, 0.6849]], "relaxed_in": "r²SCAN+U (U = 1.7 eV on Mn and 1.4 eV on Ti)", "starting_structure": "a calculated one from the Alexandria database"}, "ground_state": {"method": "r²SCAN+U", "program": "dft", "energy_above_hull_meV_per_atom": 25}, "notes_on_the_results": {"notes": ["By their coarse meshes of k-points, the list's energies can be several meV off.", "The lowest orders that were compared lie within 1 meV per magnetic atom of each other, so in this method the crystal would order only below about 10 K, if at all, unless other pairs of spins couple more strongly.", "The magnetic order is undecided, since the lowest states are too close to rank with confidence. One of them has opposed spins and no net moment, and the values are for another.", "This is the lowest state found from four collinear starts. The list's distances and energies, per Mn, are from rougher runs with fewer k-points, on the structure relaxed from parallel spins. With the full k-points, and relaxed only where that promised a gain, the best other state lies within 0.1 meV per Mn of it. The gap depends on the order: in r²SCAN+U and on the same k-points, another state, with opposed spins and no net moment, has a gap that is 0.05 eV wider."]}}